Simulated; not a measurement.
{"property": "capture of carriers at a defect's level", "host": "α-Al₂O₃", "formula": "Al2O3", "space_group": "R-3c", "defect": "Ga on a site of Al next to an interstitial Cu", "symbol": "Ga_Al–Cu_i", "level": "(0/-1)", "method": "Every value is calculated by DFT, and not measured, in our plane-wave PAW DFT code. Each is under its method's name: the screened hybrid HSE06; DD-r²SCAN, which is r²SCAN with a share of 1/ε∞ = 0.322 of unscreened exact exchange; the middle-range hybrid HISS; or plain r²SCAN, whose gap is too narrow. The cell has 190 sites, on r²SCAN's lattice, with one mean-value k-point and smooth cutoffs centred on 510 eV (HSE06 and HISS) and 540 eV (DD-r²SCAN and r²SCAN). Each charge's start came from a search of many sites, shapes and spins in r²SCAN and HSE06, on an earlier build. HSE06 relaxed those starts. To find two states that a downhill path joins, one charge's structure is then given the other charge and relaxed. Each method relaxed both states at those spins, and followed each along the line through the minima, with closed shells kept unpolarised. Lower electronic states were searched for at both minima's structures, and not at the other points. The points take a looser SCF tolerance than the default, which moved a test's energy by under 0.2 meV. Where the carrier leaves its orbital on the defect, the difference of the two curves is extended as a straight line. Levels have Kumagai and Oba's correction (Phys. Rev. B 89, 195205), and count from that method's own band edges. The ions beyond the cell are added, as a second vibration that a point charge displaces, to the relaxation energies, Huang–Rhys factors, light, barriers and cross-sections. Cross-sections follow Alkauskas, Yan and Van de Walle (Phys. Rev. B 90, 075202), on each method's anharmonic curves. All take HSE06's electron–phonon coupling with the bands within 26 meV of the edge, uncorrected for the cell's charge, and a point charge's Sommerfeld factor at HSE06's harmonic mean mass. That analysis is by our own code. There is no spin–orbit coupling, dispersion term, vibrational entropy or narrowing of the gap by vibrations.", "lab_check": {"result": "This kind missed most of the marks that were set before it was compared with measurements. Only its levels passed. The figures are HSE06's, mostly for Si, Ge and GaN, and no gate oxide or silicon nitride was checked.", "levels": "Passed in HSE06 and DD-r²SCAN, and missed in the other two. 55 of 57 were found, and missed by 0.13 eV on average (10% of the gap), and by up to 0.67. DD-r²SCAN's missed by 0.13, HISS's by 0.18 and r²SCAN's by 0.28. Differences within a host missed by 0.14 eV, which is 90% of their mean size, though those over 0.2 eV had the right sign in 93% of pairs. The only three in oxides (Ga₂O₃ and ZnO) were all about 0.4 eV too shallow (34 to 71% of their depth). HSE06's gaps of GaN and AlN are 8% too narrow, and the other hybrids' 5 to 16% too wide. Oxides' gaps may be further off.", "relaxation_energies": "Missed. 20 were too large by 0.17 eV on average (53% of the measured mean), as an offset and not a factor, and the other hybrids' were larger still. In GaN about 0.07 eV of that comes from how the measured ones are defined. Changes within a host were good to 28%, and those over 0.1 eV had the right sign in 96% of pairs. Ten phonon energies were 37% too low, largely as they leave out the ions beyond the cell.", "light": "Missed. All 16 energies were too low, by 0.45 eV on average (17%; DD-r²SCAN's missed by 12% and HISS's by 11%) and by up to 1.3 in ZnO, though changes over 0.2 eV within a host all had the right sign. Ten widths in GaN were within 11% on average, but their order was unreliable.", "cross_sections": "Missed badly. 30 of 44 got a value. The 16 that release under three times their relaxation energy were off by a median factor of 10, and by up to 10⁵. The other 14 were off by a median factor of about 6,000, and by up to 10¹⁰ or more, nearly all too low, as were all 7 at attractive centres.", "barriers": "Missed. The cross-sections' own had a value for only 11, which missed by 0.02 eV on average, or as much as their size. Of the 16 classical barriers on the curves, 8 were under 0.1 eV, and the rest were 0.12 to 2.3 eV. So a high barrier or a small cross-section here doesn't show that the real capture is slow."}, "known_error": "A random sample, of 69 levels of 25 defects, was repeated in HSE06 in a cell about twice as large, at one k-point. In gaps over 2 eV the levels moved by 0.3% of the gap on average, the relaxation energies by 1.5% of their mean and the barriers by 5% of theirs. In narrower gaps those were 1.3%, 7% and 27%, the last mostly in a few cases. Cross-sections typically moved under twofold, but at worst by over 10⁵ (in Ge). By the later, fuller set of those repeats, about one in nine distances between the minima, and one in seven Huang–Rhys factors, moved by 10% or more. Searching 26 crossings in all coordinates changed their barriers by about 20% of their mean, and lowered 5 by over 0.1 eV. In a small cell, VASP's HSE06 repeated 172 sums of the two relaxation energies to 0.3% of their mean in the wider gaps, and to 0.5% in the narrower. In one more it ended in another electronic state, and was 55% higher. A barrier that rests on an extended curve is rough. Searching 61 defects again, with three times the random moves, found a lower state at 7 of their 183 stable charges (4%).", "definitions": "Q is the mass-weighted distance along the straight line from the higher charge's minimum (x = 0) to the lower's (x = 1). A charge's relaxation energy is its energy at the other's structure above its own minimum. Its phonon energy is from the cell's curvature along Q about that minimum, and its Huang–Rhys factor counts the phonons in its relaxation. A barrier on the curves is the least classical energy at which the two states meet, with the carrier at its band's edge. Tunnelling or a crossing off the line can make a real activation energy far lower, and a repulsive centre's field adds to it. Marcus's is (released − λ)²/4λ, for the mean relaxation energy λ, where the two are within twofold. A capture is inverted if it releases more than the final charge's relaxation energy. Light's energies are vertical ones, between the level and that band's edge. They're given where they lie in the gap and both charges keep the carrier on the defect, and don't show that it glows. A width is at half height, for a Gaussian. It takes one vibration along the line for all those in the cell, and so is narrower than they would give wherever soft and stiff ones both take part. A cross-section is for direct capture by many phonons alone, into one final structure, and is the coefficient over √(3kT/m), with the density-of-states mass. It leaves out capture through excited or hydrogen-like states, other vibrations, Auger capture and light, so a real one can be far larger. The carrier is taken to be in its band, though many oxides trap holes by themselves. A host's atom between the sites, with an empty site beside it, has sometimes just swung aside by about 1 Å, with its bonds whole. A small v is a vacancy.", "notes_with_values_in_HSE06_unless_they_name_another_method": ["Some of these results are doubtful; see the notes after them."], "band_gap_eV": {"HSE06": 8.11, "DD-r²SCAN": 10.15, "HISS": 9.45, "r²SCAN": 7.15}, "level_above_valence_band_eV": {"HSE06": 6.55, "DD-r²SCAN": 7.78, "HISS": 7.28, "r²SCAN": 5.77}, "distance_between_the_minima_u½Å": {"HSE06": 1.52, "DD-r²SCAN": 1.52, "HISS": 1.58, "r²SCAN": 4.72}, "longest_move_of_an_atom_Å": {"HSE06": 0.16, "DD-r²SCAN": 0.16, "HISS": 0.17, "r²SCAN": 0.47}, "part_of_each_relaxation_energy_from_ions_beyond_the_cell_eV": 0.39, "states": [{"charge": 0, "net_spin_μB": 1, "structure_in_HSE06": "One Cu lies between the sites, with 1 Ga at 2.10 Å, 6 O at 2.12 to 2.16 Å and 1 Al at 2.28 Å. One Ga lies 0.33 Å from a 6-fold site of Al, with 6 O at 1.92 to 2.30 Å, 1 Cu at 2.10 Å and 1 Al at 2.49 Å. Those two atoms are 2.10 Å apart.", "relaxation_energy_eV": {"HSE06": 1.39, "DD-r²SCAN": 1.47, "HISS": 1.5, "r²SCAN": 1.41}, "phonon_energy_meV": {"HSE06": 61, "DD-r²SCAN": 64, "HISS": 62, "r²SCAN": 23}, "Huang_Rhys_factor": {"HSE06": 20.0, "DD-r²SCAN": 20.0, "HISS": 21.0, "r²SCAN": 48.0}}, {"charge": -1, "net_spin_μB": 0, "structure_in_HSE06": "One Cu lies between the sites, with 1 Ga at 2.08 Å, 6 O at 2.11 to 2.33 Å and 1 Al at 2.23 Å. One Ga lies on a 6-fold site of Al, with 6 O at 1.98 to 2.41 Å, 1 Cu at 2.08 Å and 1 Al at 2.51 Å. Those two atoms are 2.08 Å apart.", "relaxation_energy_eV": {"HSE06": 1.34, "DD-r²SCAN": 1.47, "HISS": 1.5, "r²SCAN": 1.27}, "phonon_energy_meV": {"HSE06": 59, "DD-r²SCAN": 62, "HISS": 60, "r²SCAN": 21}, "Huang_Rhys_factor": {"HSE06": 20.0, "DD-r²SCAN": 21.0, "HISS": 22.0, "r²SCAN": 45.0}}], "electron_capture": {"reaction": "Ga_Al–Cu_i(0) + e⁻ → Ga_Al–Cu_i(-1)", "centre": "neutral", "energy_released_eV": {"HSE06": 1.57, "DD-r²SCAN": 2.37, "HISS": 2.17, "r²SCAN": 1.38}, "barrier_on_the_curves_eV": {"HSE06": 0.01, "HISS": 0.08, "r²SCAN": 0.0}, "Marcus's_barrier_eV": {"HSE06": 0.01, "DD-r²SCAN": 0.14, "HISS": 0.07, "r²SCAN": 0.0}, "emitted_light_eV": {"HSE06": 0.23, "DD-r²SCAN": 0.9, "HISS": 0.67, "r²SCAN": 0.12}, "absorbed_light_that_frees_the_carrier_eV": {"HSE06": 2.95, "DD-r²SCAN": 3.84, "HISS": 3.66, "r²SCAN": 2.79}, "direct_multiphonon_cross_section_at_300_K_cm²": {"HSE06": 6.1e-14, "DD-r²SCAN": 4.3e-15, "HISS": 1.6e-14}, "its_range_among_the_hybrids_in_decades": 1.2, "in_HSE06": {"coupling_eV_per_u½Å": 0.18, "coupling_taken_at": "Ga_Al–Cu_i(-1)", "Sommerfeld_factor_at_300_K": 1.0, "coefficient_at_300_K_cm³_per_s": 1.1e-06, "cross_section_cm²": {"150 K": 8.6e-14, "450 K": 4.9e-14}, "its_activation_energy_near_300_K_eV": -0.01}}, "hole_capture": {"reaction": "Ga_Al–Cu_i(-1) + h⁺ → Ga_Al–Cu_i(0)", "centre": "attractive", "energy_released_eV": {"HSE06": 6.55, "DD-r²SCAN": 7.78, "HISS": 7.28, "r²SCAN": 5.77}, "barrier_on_the_curves_eV": {"HSE06": "over 2.5", "DD-r²SCAN": "over 2.5", "HISS": "over 2.5", "r²SCAN": "over 2.5"}, "Marcus's_barrier_eV": {"HSE06": "over 2.5", "DD-r²SCAN": "over 2.5", "HISS": "over 2.5", "r²SCAN": "over 2.5"}, "emitted_light_eV": {"HSE06": 5.16, "DD-r²SCAN": 6.31, "HISS": 5.78, "r²SCAN": 4.36}, "its_width_at_0_K_eV": {"HSE06": 0.74, "DD-r²SCAN": 0.77, "HISS": 0.77, "r²SCAN": 0.58}, "absorbed_light_that_frees_the_carrier_eV": {"HSE06": 7.88, "DD-r²SCAN": 9.25, "HISS": 8.78, "r²SCAN": 7.03}, "doubts_on_the_cross_section": "In HSE06 the capture releases over three times its relaxation energy, where one vibration gives far too little, and other routes usually take over. An attractive centre often captures much faster through its hydrogen-like states.", "direct_multiphonon_cross_section_at_300_K_cm²": {"HSE06": "under 1e-24", "DD-r²SCAN": "under 1e-24", "HISS": "under 1e-24"}, "in_HSE06": {"coupling_eV_per_u½Å": 0.032, "coupling_taken_at": "Ga_Al–Cu_i(0)", "Sommerfeld_factor_at_300_K": 15.0}}, "agreement_between_methods": {"the_level_lies": {"in the gap's upper half": "HSE06, DD-r²SCAN, HISS and r²SCAN"}, "the_lower_barrier_on_the_curves_is": {"the electron's": "HSE06, DD-r²SCAN, HISS and r²SCAN"}, "the_electron's_capture_is": {"inverted": "HSE06, DD-r²SCAN, HISS and r²SCAN"}, "the_hole's_capture_is": {"inverted": "HSE06, DD-r²SCAN, HISS and r²SCAN"}, "range_of_λ_among_the_hybrids_as_percent_of_its_mean": 9}, "atoms_in_HSE06": {"orbital_that_takes_the_carrier": "By Löwdin's projections at x = 0.5 and one k-point, which can make like atoms differ, it has 40% on Ga1 (mostly s), 12% on Cu1 (mostly d), 9% on O9 (mostly p), 9% on O7 (mostly p) and 9% on O8 (mostly p), and 2% on the half of the atoms that is furthest from the defect.", "bonds_and_near_distances_that_change_most_Å_from_0_to_-1": ["O9–Cu1 2.164 → 2.327", "O8–Cu1 2.163 → 2.324", "O7–Cu1 2.163 → 2.322", "O7–Ga1 2.303 → 2.413", "O8–Ga1 2.303 → 2.413", "O9–Ga1 2.302 → 2.411"], "columns": "atom | place at x = 0, in Å from the defect's middle | move to x = 1, in Å | moments at x = 0 and 1, in μB | Bader charges likewise", "nearest_atoms": ["Cu1 | 0.00 0.00 1.05 | 0.00 0.00 0.04 | 0.17 0.00 | 0.51 0.35", "Ga1 | 0.00 0.00 -1.05 | 0.00 0.00 0.06 | 0.30 0.00 | 1.46 1.05", "O1 | 0.82 -1.30 -2.20 | 0.01 -0.01 -0.04 | 0.03 0.00 | -1.63 -1.66", "O2 | -1.53 -0.06 -2.20 | -0.01 -0.01 -0.04 | 0.03 0.00 | -1.63 -1.66", "O3 | 0.71 1.36 -2.20 | 0.00 0.01 -0.04 | 0.03 0.00 | -1.63 -1.66", "O4 | 0.92 1.41 2.34 | 0.00 0.01 0.00 | 0.00 0.00 | -1.69 -1.69", "O5 | 0.77 -1.50 2.34 | 0.01 -0.01 0.00 | 0.00 0.00 | -1.69 -1.69", "O6 | -1.68 0.09 2.34 | -0.01 0.00 0.00 | 0.00 0.00 | -1.69 -1.69", "O7 | 1.96 -0.12 0.15 | 0.16 -0.01 0.00 | 0.11 0.00 | -1.65 -1.70", "O8 | -0.88 1.76 0.15 | -0.07 0.14 0.00 | 0.11 0.00 | -1.65 -1.70", "O9 | -1.09 -1.64 0.15 | -0.09 -0.13 0.00 | 0.11 0.00 | -1.65 -1.70", "Al1 | 0.00 0.00 3.32 | 0.00 0.00 0.00 | 0.00 0.00 | 2.57 2.57"]}, "curves_in_HSE06": {"columns": "x | Q in u½Å | the cell's energy in eV above its own minimum, of Ga_Al–Cu_i(0) | of Ga_Al–Cu_i(-1). Brackets mark a point that the curve leaves out, as one charge's electrons are changing their state there or before it, and a dash one that wasn't obtained.", "points": ["-1.63 | -2.48 | 2.450 | –", "-1.15 | -1.75 | 1.371 | (3.338)", "-0.75 | -1.15 | 0.600 | (2.502)", "-0.37 | -0.56 | 0.144 | 1.681", "0.00 | 0.00 | 0.000 | 0.944", "0.25 | 0.38 | 0.064 | 0.539", "0.50 | 0.76 | 0.255 | 0.241", "0.75 | 1.14 | 0.565 | 0.060", "1.00 | 1.52 | 0.991 | 0.000", "1.38 | 2.10 | 1.846 | 0.138", "1.80 | 2.74 | 3.047 | 0.594", "2.23 | 3.40 | 4.566 | 1.391", "2.70 | 4.11 | 6.472 | 2.589"]}, "host_crystal": {"primitive_cell_Å": ["-4.7596 0.0000 0.0000", "2.3798 -4.1219 0.0000", "-2.3798 1.3740 4.3321"], "supercell_matrix": [[-2, -3, -1], [0, 2, -1], [3, 0, -1]], "nearest_image_Å": 12.7, "means_over_directions_in_r²SCAN": {"optical_permittivity": 3.1, "static_permittivity": 10.1, "mean_longitudinal_optical_phonon_meV": 108}, "masses_of_one_band_and_valley_in_HSE06": {"electron": {"density_of_states": 0.38, "harmonic_mean": 0.38}, "hole": {"density_of_states": 2.1, "harmonic_mean": 0.9}}}, "notes_on_the_results": {"notes_with_values_in_HSE06_unless_they_name_another_method": ["This Ga_Al–Cu_i(-1) lies 0.26 eV above the lowest that was found at that charge, which is no longer the defect as it's named. The level between the two charges' lowest states is at 6.29 eV from the valence band's edge.", "In r²SCAN an atom ended over 0.25 Å from its start, so the values are for another structure than HSE06's."]}, "run_times": ["HSE06 relaxation and search for lower electronic states in our DFT code, 4 runs (191 atoms): 22 to 25 s each on one H100.", "HSE06 in our DFT code: both charges' relaxations, the points of both curves, and the searches for lower electronic states (191 atoms): 183 s on one H100.", "HSE06 relaxation of the perfect supercell, and band edges in the primitive cell, in our DFT code (190 atoms): 22 s on one H200.", "HSE06 electron–phonon couplings with the band edges in our DFT code (191 atoms): 107 s on one H100.", "DD-r²SCAN in our DFT code: both charges' relaxations, the points of both curves, and the searches for lower electronic states (191 atoms): 188 s on one H100.", "DD-r²SCAN relaxation of the perfect supercell, and band edges in the primitive cell, in our DFT code (190 atoms): 14 s on one H200.", "HISS in our DFT code: both charges' relaxations, the points of both curves, and the searches for lower electronic states (191 atoms): 218 s on one H100.", "HISS relaxation of the perfect supercell, and band edges in the primitive cell, in our DFT code (190 atoms): 28 s on one H200.", "r²SCAN in our DFT code: both charges' relaxations, the points of both curves, and the searches for lower electronic states (191 atoms): 893 s on 32 vCPUs (Intel Xeon Platinum 8488C).", "r²SCAN relaxation of the perfect supercell, and band edges in the primitive cell, in our DFT code (190 atoms): 12 s on 32 vCPUs (AMD EPYC)."]}